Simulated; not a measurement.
{"formula": "Ca3MgIn2", "space_group": "Cmmm", "property": "optical response and colour of a metal", "method": {"name": "r²SCAN", "program": "dft", "known_error": "In our tests on 21 metals, its reflectance near 633 nm missed the measured one by 4 percentage points in the median, but by 19 to 28 in copper, TiN and AuAl₂, and in an earlier test by 38 in VN."}, "notes": ["The spectrum is that of independent particles, without local fields or spin–orbit coupling. The free electrons' damping isn't calculated, but taken as 0.1 eV. The transitions between bands are smeared by 0.1 eV, and their lifetimes, which would smooth peaks and dips, are left out.", "A reflectance is a flat surface's at normal incidence, and the colour is that of its mirror reflection in daylight. They and ε are means over polarisations. The film is free-standing and has that mean ε, and the sunlight is AM1.5G. The sphere is far smaller than the wavelength, and a value for a range is a mean over photon energy. The dip is the lowest clear local minimum from 390 to 750 nm, and its place is only rough.", "The lowest plasmon is taken as the first energy at which ε₁ rises through zero with an ε₂ under 2, or under 5 if that zero is sharp. The strongest peak of energy loss can lie far higher. Over 8 eV ε₁ often grazes zero, so the plasmon can be many eV wide, and another zero could have counted. Its energy hasn't been tested against measurement."], "structure": {"cell": {"a": 5.454, "b": 16.427, "c": 3.881}, "sites": [["Ca", "2a", 0, 0, 0], ["Ca", "4i", 0, 0.3272, 0], ["Mg", "2c", 0.5, 0, 0.5], ["In", "4j", 0, 0.159, 0.5]], "relaxed_in": "r²SCAN", "starting_structure": "a calculated one from the Alexandria database"}, "values": {"unscreened_plasma_energy_of_free_electrons_eV": 5.46, "least_unscreened_plasma_energy_over_polarisations_eV": 5.29, "polarisation_of_plasmon_and_onset": "none, as they are those of the mean ε", "lowest_plasmon_eV": 10.34, "interband_onset_eV": null, "reflectance_percent": {"450 nm": 59, "550 nm": 59, "633 nm": 54, "650 nm": 54}, "permittivity_at_633_nm": {"ε1": -3.7, "ε2": 15}, "dip_in_reflectance": {"wavelength_nm": 700, "reflectance_percent": 54}, "interband_ε2": {"0.5 eV": 32, "0.75 eV": 8.6, "1 eV": 10, "1.25 eV": 11, "1.5 eV": 12, "2 eV": 15, "3 eV": 7.0, "5 eV": 2.9}, "plasmonic_quality_−ε1/ε2_at_633_nm": 0.24, "colour_CIELAB": {"L*": 81, "a*": -2, "b*": -1, "C*": 2}, "sunlight_absorbed_by_an_opaque_piece_percent": 36, "daylight_through_a_10_nm_film_percent": 30, "width_of_hyperbolic_range_eV": 0.0, "absorption_of_a_small_sphere_in_water_um2_per_um3": {"400 to 700 nm": 23, "700 to 1350 nm": 8.6}, "mean_interband_ε2_from_800_to_2500_nm": 12}, "ground_state": {"method": "r²SCAN", "program": "dft", "energy_above_hull_meV_per_atom": 14, "magnetic_order": "none"}, "notes_on_the_results": {"notes": ["The DFT code found the electrons' ground state again for the spectrum, with its own PAW datasets, at the structure that an earlier build had relaxed. The spectrum's ε₁ includes, at each photon energy, the part from the empty bands above those that are summed, and from the atoms' cores where their datasets allow that.", "The free electrons' plasma energy is 5.46 eV (5.3 along a, 5.3 along b and 5.8 along c). With the transitions between bands, the lowest plasmon lies at 10.34 eV, where the mean ε₁ rises through zero and ε₂, with the free electrons' part, is 0.30.", "Up to 8 eV, the mean ε₂ of the transitions between bands has a local peak of 15 at 2.0 eV. It is already over 1 at 0.3 eV, the lowest energy that is looked at, so no onset is given. A clear window, in which it stays under 1 just above the plasmon, is looked for only where the plasmon lies under 5 eV.", "At 633 nm, depending on the polarisation, it reflects 56% along a, 58% along b and 50% along c, a contrast of 8 points.", "The absorption of a small sphere of it in water has no strong, clear peak between 0.5 and 5 eV, but rises to 150 μm² per μm³ by 5 eV. The sphere's plasmon needs ε₁ near −3.5 and a small ε₂.", "ε₁ only grazes zero at the plasmon of 10.34 eV, so a small change in ε₁ would remove that crossing. At energies just above the plasmon it stays under 0.03, and it turns negative again at 10.60 eV. Its widest positive stretch after that is from 11.05 eV to the spectrum's end, at 22.21 eV."]}, "run_times": {"this_property": ["r²SCAN single point with independent-particle optics (6 atoms, 336 k-points, 65 empty bands, k·p interpolation between 168 of the k-points): 13 s on 16 vCPUs (Intel Xeon)."]}}